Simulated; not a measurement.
{"material": "amorphous SiO₂/largely crystalline HfO₂ with an oxide layer of 50% La and 50% U", "family": "dipole layers between amorphous silica and largely crystalline hafnia", "design": {"dopant": "U", "codopant": "La", "share": 50}, "added_cations_1e14_per_cm2": {"La": 3.63, "U": 3.63}, "method": "Learned potentials made this structure. NEP89 quenched the two films, and PET-MAD relaxed them, and then, with every mass set to 25 u, melted the middle of the stack at 5000 K, held it at 3200 K for 4.5 ps, cooled it to 1400 K in 9 ps and then to 100 K, and relaxed it. r²SCAN at 500 eV (PAW, Γ point, dipole correction) then relaxed it for up to 12 steps, towards 0.12 eV/Å. Atoms tagged 0 stayed where the potentials put them, and those tagged 2 moved as one body. The undoped stacks' and crystalline oxides' values were calculated beforehand in the DFT code, with the same PAW files. A threshold shift is the vacuum step of a blank, which is the same stack with a layer of HfO₂, less this stack's.", "check_against_measurements": "This method missed its check: for six elements, differences between mean shifts were 0.32 V off, where 0.25 was allowed and predicting no change gives 0.44. That supports a large change's direction, and not its size. The other quantities are unchecked. No measured shift was compared for U.", "limits": "There is no silicon channel, gate metal or fixed charge, and the layer was put at the interface by hand. The potentials have no explicit long-range electrostatics. PET-MAD's energies favour large dipoles more than r²SCAN's do, so it probably exaggerates differences between layers. The slab's free faces can set its gap. The melt's height is fixed by an assumed volume for each oxide, which the added thickness mostly repeats.", "note": "This is one small glass. Its step scatters from glass to glass by 0.6 to 1.2 V, depending on the layer, so only the mean of many is a prediction. A state's shares are as the DFT code divides it among the atoms, and another division would give other shares.", "zero_of_the_shifts": "The blank only adds HfO₂ to HfO₂, which should shift nothing, yet its vacuum step lies 0.26 ± 0.05 V from that of the stack with no layer, for an unknown cause. So the zero of these shifts is unsure by about that much, and those from the blank were mostly more negative than the measured ones.", "threshold_shift_of_all_cells_V": {"mean": -0.339, "standard_error": 0.064, "cells": 125, "mean_from_the_stack_with_no_layer": -0.081}, "r2SCAN": {"vacuum_step_hafnia_less_silica_eV": -1.357, "slab_gap_eV": 1.17, "highest_filled_state_shares": {"O": 0.94, "Si": 0.04, "Hf": 0.0, "U": 0.0, "La": 0.02}, "lowest_empty_state_shares": {"O": 0.14, "Si": 0.0, "Hf": 0.0, "U": 0.85, "La": 0.0}, "threshold_shift_V": -0.27, "largest_force_left_eV_per_angstrom": 0.08, "dopants": {"La": {"effective_coordination_number": 5.73, "oxygen_bond_angstrom": 2.441, "share_of_its_oxygens_on_Si": 0.33, "share_of_its_oxygens_on_Hf": 0.62}, "U": {"effective_coordination_number": 4.58, "oxygen_bond_angstrom": 2.011, "share_of_its_oxygens_on_Si": 0.33, "share_of_its_oxygens_on_Hf": 0.48}}, "Si_O_Si_bridges": 40, "oxygens_on_one_Si": 16, "O_O_bonds": 0}, "structure_from_the_learned_potentials": {"cell_angstrom": [10.5, 10.5, 30.0], "elements": "O O O Si O Si Si Si O O O O O O Si O Si Si O O O O O O Si O Si O O Si Si Si O Si O O O Si Si O O O O O O O O Si O O O Si O Si O O O O O O Si O Si O Si O Si O Si O Si O O O O O O O Hf O O O O O O Hf Hf Hf O Hf O Hf O O Hf O O O O O O O O O O Hf O O Hf O O O O Hf O Hf Hf O O O O Hf O Hf O O Hf O O O Hf Hf O O Hf Hf Hf Hf O Hf Hf O O Hf O O O U O O O O O O O U O La U O O La U O O O La O La O", "tags": "10100011111111100111100011000101010111110011101110101110000000100111000011211211212212221111122212121121122211221111222221211221111121222221222111111111111111111111111111", "positions_angstrom": [[5.236, 7.498, 11.364], [4.009, 0.845, 5.795], [3.976, 9.683, 11.926], [4.506, 9.771, 5.91], [3.148, 3.468, 6.262], [2.521, 4.906, 6.858], [3.542, 4.857, 9.767], [8.936, 3.019, 9.298], [9.435, 4.111, 15.738], [2.6, 5.774, 10.655], [10.495, 1.458, 13.481], [9.243, 9.826, 12.681], [1.823, 7.133, 12.681], [9.662, 1.122, 15.955], [5.726, 3.899, 13.944], [4.399, 2.02, 8.155], [7.486, 9.611, 6.101], [3.983, 1.97, 9.728], [5.24, 5.45, 13.943], [2.983, 0.78, 10.185], [6.666, 9.421, 12.325], [7.993, 0.663, 5.96], [10.472, 0.589, 6.344], [8.596, 8.468, 5.687], [5.35, 9.108, 11.362], [7.396, 6.205, 10.648], [9.773, 7.464, 6.242], [3.448, 8.718, 5.198], [9.188, 4.302, 8.372], [2.774, 0.244, 11.705], [3.411, 1.947, 6.857], [9.296, 5.83, 15.627], [0.634, 7.739, 5.353], [10.446, 3.985, 11.798], [2.069, 1.305, 7.515], [1.273, 10.138, 11.917], [9.03, 6.317, 14.148], [7.787, 0.076, 12.566], [1.377, 6.643, 11.21], [7.492, 3.244, 9.998], [2.666, 6.396, 6.15], [0.243, 10.16, 8.74], [9.069, 8.563, 10.203], [3.194, 3.328, 10.102], [1.317, 3.667, 12.557], [9.349, 5.873, 6.17], [5.719, 9.728, 9.906], [0.243, 10.378, 13.144], [1.01, 7.781, 10.106], [8.902, 1.745, 8.238], [5.318, 1.888, 10.621], [9.834, 4.478, 6.883], [5.079, 5.154, 10.124], [6.683, 2.519, 11.179], [10.09, 3.08, 10.47], [1.863, 9.152, 7.038], [10.144, 7.732, 7.819], [6.03, 9.548, 5.328], [9.42, 3.087, 6.078], [0.948, 4.583, 7.032], [9.185, 1.55, 6.638], [3.348, 5.159, 8.216], [5.922, 6.53, 10.202], [7.209, 9.273, 7.664], [2.166, 7.961, 5.924], [6.325, 3.392, 12.488], [10.317, 8.596, 9.232], [0.037, 5.617, 11.366], [1.078, 0.036, 7.4], [4.611, 9.432, 7.507], [5.838, 8.989, 8.462], [5.655, 7.423, 8.85], [6.959, 3.555, 14.987], [4.313, 8.203, 14.092], [1.65, 4.454, 24.749], [2.756, 10.063, 16.953], [5.597, 8.333, 21.242], [4.089, 0.945, 24.799], [1.029, 0.172, 16.195], [7.423, 9.277, 17.651], [1.685, 2.707, 22.793], [1.844, 2.193, 19.061], [1.649, 0.954, 24.746], [6.901, 7.948, 24.75], [0.118, 10.071, 17.956], [5.526, 4.448, 23.276], [0.278, 4.451, 23.274], [8.194, 6.197, 24.374], [3.109, 7.671, 21.148], [6.546, 2.497, 20.588], [0.229, 4.709, 21.154], [1.766, 6.336, 20.667], [0.759, 9.672, 14.503], [4.091, 4.447, 24.8], [5.526, 0.946, 23.277], [9.339, 0.95, 24.802], [7.518, 8.799, 15.02], [1.687, 9.699, 22.792], [0.524, 4.601, 18.582], [9.342, 4.449, 24.799], [7.497, 0.818, 13.978], [1.928, 1.963, 15.725], [9.658, 2.702, 22.984], [6.735, 5.306, 18.694], [4.907, 0.604, 15.854], [8.193, 9.697, 24.375], [9.663, 9.702, 22.986], [4.41, 2.697, 22.986], [8.667, 0.369, 17.962], [1.979, 7.04, 18.685], [6.936, 6.199, 22.791], [9.661, 6.199, 22.98], [7.308, 1.305, 16.697], [2.476, 2.845, 13.985], [4.748, 6.801, 18.556], [1.809, 5.642, 17.269], [8.192, 2.699, 24.377], [4.411, 9.696, 22.984], [6.937, 9.693, 22.793], [6.901, 4.451, 24.747], [1.651, 7.948, 24.743], [0.384, 9.707, 20.074], [1.687, 6.196, 22.787], [3.51, 8.419, 17.898], [0.285, 7.903, 21.05], [4.411, 6.197, 22.984], [0.275, 0.952, 23.276], [7.282, 1.035, 19.388], [8.342, 3.482, 20.182], [7.441, 7.643, 19.593], [3.864, 9.413, 20.902], [6.842, 9.563, 20.142], [9.343, 7.947, 24.796], [5.807, 4.417, 21.092], [0.278, 7.948, 23.272], [5.529, 7.946, 23.277], [2.942, 6.196, 24.372], [2.941, 2.698, 24.375], [4.091, 7.946, 24.8], [4.658, 4.901, 19.283], [2.942, 9.695, 24.374], [6.935, 2.697, 22.794], [6.898, 0.948, 24.747], [6.675, 7.246, 17.794], [0.223, 6.244, 16.25], [2.376, 9.644, 19.555], [3.036, 4.869, 20.386], [3.405, 6.655, 14.209], [3.416, 4.349, 17.634], [9.587, 2.211, 18.35], [8.892, 9.778, 19.838], [0.27, 1.002, 21.014], [2.915, 7.126, 16.306], [8.044, 6.127, 16.664], [4.411, 3.054, 14.373], [0.247, 2.989, 19.835], [4.941, 9.531, 19.123], [3.678, 1.94, 17.579], [8.904, 2.479, 14.528], [7.702, 1.264, 11.501], [5.266, 8.366, 16.671], [8.652, 7.265, 12.109], [6.323, 9.98, 15.64], [5.479, 0.772, 21.181], [2.515, 5.017, 14.663], [5.422, 2.965, 18.913], [7.662, 3.612, 17.516], [9.196, 3.726, 12.848], [8.063, 5.761, 20.748], [2.944, 1.358, 12.833]]}, "structure_after_r2SCAN": {"cell_angstrom": [10.5, 10.5, 30.0], "elements": "O O O Si O Si Si Si O O O O O O Si O Si Si O O O O O O Si O Si O O Si Si Si O Si O O O Si Si O O O O O O O O Si O O O Si O Si O O O O O O Si O Si O Si O Si O Si O Si O O O O O O O Hf O O O O O O Hf Hf Hf O Hf O Hf O O Hf O O O O O O O O O O Hf O O Hf O O O O Hf O Hf Hf O O O O Hf O Hf O O Hf O O O Hf Hf O O Hf Hf Hf Hf O Hf Hf O O Hf O O O U O O O O O O O U O La U O O La U O O O La O La O", "tags": "10100011111111100111100011000101010111110011101110101110000000100111000011211211212212221111122212121121122211221111222221211221111121222221222111111111111111111111111111", "positions_angstrom": [[5.329, 7.557, 11.379], [4.009, 0.845, 5.795], [3.82, 9.644, 11.813], [4.506, 9.771, 5.91], [3.148, 3.468, 6.262], [2.521, 4.906, 6.858], [3.467, 4.887, 9.771], [8.879, 3.028, 9.273], [9.379, 4.354, 15.664], [2.47, 5.808, 10.585], [10.183, 1.529, 13.336], [9.112, 9.856, 12.602], [1.866, 7.206, 12.628], [9.894, 1.471, 15.889], [5.765, 4.117, 13.715], [4.399, 2.02, 8.155], [7.486, 9.611, 6.101], [3.92, 2.004, 9.711], [5.26, 5.659, 13.688], [2.902, 0.833, 10.162], [6.506, 9.616, 12.342], [7.993, 0.663, 5.96], [10.472, 0.589, 6.344], [8.596, 8.468, 5.687], [5.271, 9.172, 11.333], [7.368, 6.115, 10.563], [9.773, 7.464, 6.242], [3.448, 8.718, 5.198], [9.188, 4.302, 8.372], [2.661, 0.275, 11.663], [3.411, 1.947, 6.857], [9.341, 6.069, 15.495], [0.634, 7.739, 5.353], [10.384, 4.055, 11.805], [2.069, 1.305, 7.515], [1.13, 10.235, 11.828], [9.044, 6.533, 14.025], [7.716, 0.192, 12.455], [1.298, 6.694, 11.199], [7.374, 3.262, 9.816], [2.666, 6.396, 6.15], [0.243, 10.16, 8.74], [8.933, 8.648, 10.101], [3.118, 3.356, 10.085], [1.28, 3.721, 12.518], [9.349, 5.873, 6.17], [5.686, 9.764, 9.883], [0.091, 10.478, 13.044], [0.876, 7.85, 10.159], [8.902, 1.745, 8.238], [5.219, 1.937, 10.664], [9.834, 4.478, 6.883], [4.973, 5.206, 10.214], [6.632, 2.582, 11.054], [9.951, 3.128, 10.526], [1.863, 9.152, 7.038], [10.144, 7.732, 7.819], [6.03, 9.548, 5.328], [9.42, 3.087, 6.078], [0.948, 4.583, 7.032], [9.185, 1.55, 6.638], [3.348, 5.159, 8.216], [5.898, 6.529, 10.191], [7.209, 9.273, 7.664], [2.166, 7.961, 5.924], [6.434, 3.54, 12.335], [10.24, 8.636, 9.206], [-0.031, 5.68, 11.4], [1.078, 0.036, 7.4], [4.611, 9.432, 7.507], [5.838, 8.989, 8.462], [5.655, 7.423, 8.85], [6.931, 3.872, 14.844], [4.379, 8.378, 14.028], [1.722, 4.99, 24.585], [2.859, 10.296, 16.744], [5.675, 8.901, 21.049], [4.161, 1.481, 24.635], [1.14, 0.384, 16.019], [7.426, 9.809, 17.474], [1.757, 3.244, 22.628], [1.934, 2.653, 19.064], [1.721, 1.49, 24.582], [6.974, 8.485, 24.586], [0.214, 10.412, 17.807], [5.599, 4.984, 23.112], [0.35, 4.987, 23.11], [8.267, 6.733, 24.21], [3.19, 8.2, 20.899], [6.636, 2.984, 20.44], [0.265, 5.267, 20.979], [1.838, 6.838, 20.512], [0.68, 9.837, 14.406], [4.164, 4.983, 24.636], [5.598, 1.482, 23.113], [9.411, 1.486, 24.638], [7.493, 9.012, 14.942], [1.759, 10.235, 22.628], [0.587, 4.957, 18.45], [9.414, 4.985, 24.635], [7.434, 1.005, 13.844], [2.06, 2.188, 15.639], [9.73, 3.238, 22.82], [6.794, 5.775, 18.604], [5.074, 1.004, 15.934], [8.265, 10.233, 24.211], [9.735, 10.238, 22.822], [4.482, 3.233, 22.822], [8.825, 0.82, 17.759], [1.994, 7.433, 18.498], [7.009, 6.736, 22.626], [9.733, 6.736, 22.816], [7.605, 1.827, 16.304], [2.546, 2.982, 13.867], [4.83, 7.214, 18.447], [1.884, 5.958, 17.115], [8.264, 3.235, 24.212], [4.483, 10.232, 22.82], [7.01, 10.23, 22.629], [6.973, 4.987, 24.582], [1.723, 8.484, 24.579], [0.437, 10.19, 19.938], [1.76, 6.732, 22.623], [3.551, 8.768, 17.826], [0.341, 8.4, 20.88], [4.484, 6.733, 22.819], [0.348, 1.489, 23.112], [7.338, 1.586, 19.09], [8.427, 3.978, 20.021], [7.527, 8.149, 19.402], [3.933, 9.957, 20.754], [6.877, 10.098, 19.863], [9.415, 8.483, 24.632], [5.866, 4.884, 20.933], [0.35, 8.484, 23.107], [5.602, 8.482, 23.112], [3.014, 6.732, 24.208], [3.013, 3.235, 24.211], [4.163, 8.482, 24.636], [4.694, 5.32, 19.162], [3.015, 10.232, 24.21], [7.007, 3.234, 22.63], [6.97, 1.484, 24.582], [6.763, 7.627, 17.658], [0.291, 6.47, 16.07], [2.419, 10.203, 19.409], [3.079, 5.346, 20.264], [3.445, 6.838, 14.119], [3.465, 4.693, 17.536], [9.709, 2.62, 18.268], [8.948, 10.314, 19.64], [0.293, 1.514, 20.873], [3.025, 7.402, 16.163], [8.139, 6.473, 16.566], [4.467, 3.226, 14.063], [0.304, 3.452, 19.773], [4.942, 10.051, 18.918], [3.699, 2.224, 17.598], [8.757, 2.636, 14.55], [7.659, 1.328, 11.347], [5.312, 8.698, 16.558], [8.502, 7.349, 11.979], [6.308, 10.234, 15.5], [5.575, 1.283, 20.989], [2.59, 5.2, 14.643], [5.481, 3.416, 18.774], [7.726, 4.05, 17.497], [9.19, 3.868, 12.943], [8.157, 6.286, 20.617], [2.844, 1.338, 12.854]]}, "run_times": ["melt and quench of 2 cells with the learned potential PET-MAD, 64 runs (170 atoms): 2,102 to 7,234 s each on 4 vCPUs (AMD EPYC, Intel Xeon).", "r²SCAN relaxation, 128 runs (170 atoms): 391 to 4,549 s each on 16 vCPUs (AMD EPYC, Intel Xeon).", "HSE06 single point, 4 runs (170 atoms): 601 to 2,364 s each on 16 vCPUs (AMD EPYC, Intel Xeon)."]}